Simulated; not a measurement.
{"formula": "La6Ti3S14", "space_group": "P3", "property": "band gap", "method": {"name": "HSE06, without phonons or spin–orbit coupling", "program": "dft", "known_error": "In our tests on 44 magnetic insulators of 3d metals, HSE06 missed the measured gap, mostly an edge of absorption, by 0.7 eV on average, and was usually too wide."}, "notes": ["Whether the gap is direct is judged in the zone of the magnetic cell, which is twice as large as the crystal's primitive cell and folds its bands.", "HSE06 can hold up moments and open a false gap in a compound that is really a metal, as many with one d electron or a mixed valence are.", "The remaining notes are on the crystal's structure and ground state.", "r²SCAN can choose the wrong magnetic order, or give one to a crystal that really has none."], "structure": {"cell": {"a": 10.378, "c": 5.892}, "sites": [["La", "3d", 0.0237, 0.4605, 0], ["La", "3d", 0.3084, 0.2064, 0.4978], ["Ti", "1a", 0, 0, 0.0764], ["Ti", "1b", "1/3", "2/3", 0.583], ["Ti", "1c", "2/3", "1/3", 0.7327], ["S", "1a", 0, 0, 0.6966], ["S", "1b", "1/3", "2/3", 0.203], ["S", "3d", 0.0807, 0.2294, 0.2226], ["S", "3d", 0.1864, 0.7492, 0.7282], ["S", "3d", 0.4266, 0.2473, 0.9674], ["S", "3d", 0.51, 0.0937, 0.5001]], "relaxed_in": "r²SCAN", "starting_structure": "a calculated one from the Alexandria database"}, "values": {"band_gap_eV": 1.1, "gap_type": "direct", "least_direct_gap_eV": 1.1}, "ground_state": {"method": "r²SCAN", "program": "dft", "energy_above_hull_meV_per_atom": 16, "band_gap_eV": 0.45, "magnetic_order": "antiferromagnetic"}, "run_times": {"this_property": ["HSE06 single point with band energies (46 atoms, 9 k-points, bands at 4 k-points, spin-polarised): 4.1 min on 32 vCPUs (AMD EPYC)."]}}